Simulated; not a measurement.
{"formula": "Sr3Mg2Zn7", "space_group": "R-3m", "property": "Bader charges", "method": {"name": "r²SCAN, with Bader's analysis of the density", "program": "our DFT code", "known_error": "In our tests on over 100 crystals, our DFT code's and VASP's mean charges of an element differed by 0.01 e in the median, and by about 0.3 e at most, in perchlorates, where our DFT code's match a calculation with all the electrons."}, "notes": ["Sites are numbered by element in the order of the structure's list, and are given only where an element's atoms differ by 0.05 e or more.", "A Bader charge is not an oxidation state: in a salt it's usually smaller, and in an alloy it also counts how the atoms share the space.", "Our own script averages the atoms' charges, and gives any maximum of the density on a bond between two like atoms of a non-metal or metalloid to those atoms.", "Electrons between the atoms, as in an electride, count as an atom's unless the density has a maximum there."], "structure": {"cell": {"a": 5.796, "c": 26.853}, "sites": [["Sr", "3a", 0, 0, 0], ["Sr", "6c", 0, 0, 0.1412], ["Mg", "6c", 0, 0, 0.3327], ["Zn", "3b", 0, 0, 0.5], ["Zn", "18h", 0.1676, 0.8324, 0.2491]], "relaxed_in": "r²SCAN", "starting_structure": "a calculated one from the Alexandria database"}, "values": {"mean_charges_e": {"Sr": 1.26, "Mg": 1.34, "Zn": -0.92}, "charges_of_unlike_sites_e": {"Zn1": -0.54, "Zn2": -0.98}, "mean_basin_volumes_Å3": {"Sr": 20.2, "Mg": 8.5, "Zn": 26.1}}, "ground_state": {"method": "r²SCAN", "program": "our DFT code", "energy_above_hull_meV_per_atom": 43, "magnetic_order": "none"}, "run_times": {"this_property": ["Our DFT code, r²SCAN single point with Bader charges (12 atoms, 392 k-points): 29 s on 4 vCPUs (AMD EPYC)."]}}